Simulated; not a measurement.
{"formula": "Li4SmY3S8", "space_group": "R-3m", "property": "band gap", "method": {"name": "HSE06, without phonons or spin–orbit coupling", "program": "our DFT code", "known_error": "In our tests on six semiconductors with 4f electrons in the core, HSE06's gap was narrower than the measured one, mostly an edge of absorption, by 0.35 eV on average and by up to 0.6."}, "notes": ["Whether the gap is direct is left open, since the calculated cell is nearly 4 copies of a smaller one, whose bands it folds together.", "Real 4f levels can lie within the gap, and absorb light below it.", "The remaining notes are on the crystal's structure and ground state.", "Sm is calculated as trivalent, with its 4f electrons held in the core, so their moment and levels are left out. Its PAW file is pslibrary's, regenerated with an added f projector that was set by agreement with VASP.", "Sm's empty 4f level may really lie below the conduction band, and narrow the gap."], "structure": {"cell": {"a": 7.863, "c": 18.549}, "sites": [["Li", "3a", 0, 0, 0], ["Li", "9e", 0.5, 0, 0], ["Sm", "3b", 0, 0, 0.5], ["Y", "9d", 0.5, 0, 0.5], ["S", "6c", 0, 0, 0.2497], ["S", "18h", 0.1643, 0.8357, 0.0829]], "relaxed_in": "r²SCAN", "starting_structure": "a calculated one from the Alexandria database"}, "values": {"band_gap_eV": 2.84, "gap_type": null, "least_direct_gap_eV": null}, "ground_state": {"method": "r²SCAN", "program": "our DFT code", "energy_above_hull_meV_per_atom": 2, "band_gap_eV": 2.31, "magnetic_order_without_4f_moments": "none"}, "run_times": {"this_property": ["Our DFT code, HSE06 single point with band energies (16 atoms, 3×3×3 k-mesh, bands at 3 k-points): 73 s on 16 vCPUs (Intel Xeon)."]}}